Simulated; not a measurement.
{"formula": "TaMn2Ni9", "space_group": "P4/mmm", "property": "magnetocrystalline anisotropy and orbital moments", "method": {"name": "r²SCAN with spin–orbit coupling, in the projected form, by second variation, summed by tetrahedra", "program": "dft", "known_error": "On 20 ferromagnetic metals in our tests, given their measured structures and orders, it had the measured easy direction for 16 and the anisotropy constant within a factor of two for 10, but another order can reverse its sign. r²SCAN has no unique form for spins that can tilt. On 60 random magnets with small cells, in the DFT code but with smearing, older PAW data and coarser k-meshes, the spin–orbit part in its multicollinear form, which we trust less, differed from the projected form's by a median of 21%, and had the other sign for 6. In the projected form, second variation came within 10% of self-consistent runs for 56 of the 58 of those that had both."}, "notes": ["These values belong to the calculated collinear order, which may well not be the real one, and another order would have others.", "With so heavy an element, second variation can be a third off a self-consistent result.", "The anisotropy is for 0 K, and includes the dipolar energy. We haven't tested the orbital moments against measurements.", "An element's sites are numbered as they come in the structure.", "The remaining notes are on the crystal's structure and ground state.", "r²SCAN can give a metal moments that are too large, or that the real one lacks, and can choose the wrong order."], "caution": "The crystal's structure or ground state is in some doubt; see the notes after the results.", "values": {"anisotropy_constant_MJ_per_m3": -0.089, "anisotropy_energy_meV_per_magnetic_atom": -0.013, "easy_plane_at_right_angles_to": "c", "direction_is_clear_of_the_k_point_error": true, "field_that_turns_it_out_of_the_plane_T": 0.23, "spin_magnetisation_T": 0.95, "orbital_moments_μB": {"spins along c": {"Ta": 0.008, "Mn": 0.015, "Ni1": -0.002, "Ni2": 0.041, "Ni3": 0.035, "Ni4": 0.017}, "spins along a": {"Ta": 0.011, "Mn": 0.015, "Ni1": 0.003, "Ni2": 0.04, "Ni3": 0.037, "Ni4": 0.014}}}, "structure": {"cell": {"a": 3.587, "c": 10.727}, "sites": [["Ta", "1a", 0, 0, 0], ["Mn", "2g", 0, 0, 0.3386], ["Ni", "1c", 0.5, 0.5, 0], ["Ni", "2e", 0, 0.5, 0.5], ["Ni", "2h", 0.5, 0.5, 0.3337], ["Ni", "4i", 0, 0.5, 0.1696]], "relaxed_in": "r²SCAN", "starting_structure": "a calculated one from the Alexandria database"}, "ground_state": {"method": "r²SCAN", "program": "dft", "energy_above_hull_meV_per_atom": 11, "magnetic_order": "ferromagnetic", "kind_of_order_is_decided_in_this_method": false}, "notes_on_the_results": {"notes": ["Spin–orbit coupling is added to the collinear state by second variation. In r²SCAN the spin moments within atomic spheres are Ta −0.06, Mn 3.67, Ni1 0.03, Ni2 0.80, Ni3 0.71, Ni4 0.33 μB. The magnetic atoms are taken to be those of Mn, Ni2 and Ni3.", "The spins lie in the plane at right angles to c. Along c they cost 0.0127 meV per magnetic atom more, so K = −0.089 MJ/m³, to within about 0.024 from the k-points and how they are summed.", "In meV per magnetic atom, the energy along a less that along c is made of +0.0039 from spin–orbit coupling in second variation with smearing, +0.0070 from removing the smearing and −0.0237 from the dipolar fields between the atoms (without a sample's shape). Half the change in each element's spin–orbit energy is Ta −0.0067, Mn +0.0034, Ni +0.0068. That splits what two elements cause together equally between them, and would add up to the first part if second order were exact. The shares leave out what removing the smearing adds, so they are at best a rough guide to which element causes the anisotropy.", "Orbital moments are means over a site's atoms, projected on orthogonalised (Löwdin) atomic orbitals, in second variation, and positive where parallel to the atom's spin.", "As a magnet it has no easy axis, and so no magnetic hardness.", "The dipolar part is summed over the spin density of the run without spin–orbit coupling. It leaves out each atom's field on itself, taking an atom to be all the points that lie nearest to it.", "In its projected form, r²SCAN sees the spin density only along the direction that is being tested, so a tilt of the spins away from that direction has no exchange field.", "The finest k-mesh has 2,304 points. The directions' energies are summed on it by tetrahedra, which have no smearing but converge more slowly with the k-mesh. The density, the spin and orbital moments and the elements' shares have a Gaussian smearing of 0.1 eV. The PAW data and the cutoff, of 528 eV, are the defaults of the DFT code.", "The remaining notes are on the crystal's structure and ground state.", "The magnetic order is undecided, since the lowest states are too close to rank with confidence."]}, "run_times": {"this_property": ["r²SCAN single point (12 atoms, 288 k-points, spin-polarised): 35 s on 4 vCPUs (Intel Xeon).", "NumPy and SciPy, dipolar sum over the spin density: 8 s on 4 vCPUs (Intel Xeon).", "r²SCAN single point with force-theorem magnetic anisotropy, continued from the converged state (12 atoms, 288 k-points, 2,304-point k-mesh for the non-self-consistent bands, spin-polarised): 6.9 min on 4 vCPUs (Intel Xeon).", "Together these used 30 vCPU-minutes."]}}